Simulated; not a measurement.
{"formula": "CaNiPdAl5", "space_group": "Imm2", "property": "orbital make-up of the electronic states", "method": {"name": "r²SCAN, with Löwdin's projections of the states", "program": "our DFT code", "known_error": "In our tests on 61 crystals, our DFT code and VASP agreed within 0.05 eV on a centre and 1 point on a share nine times in ten, but another choice of orbitals often changes a share by 10 to 60% of itself, and typically moves a centre by 0.1 eV, or by 0.3 for an early metal's d and 0.7 for a metal's p."}, "notes": ["Our DFT code projects the states on free atoms' orbitals, made orthogonal by Löwdin's method, and our own script averages over energy, so counts and shares are approximate.", "A shell's centre is the mean energy of the middle 80% of its filled states, over all its element's atoms, and its marks are the means around their 10% and 90% points. Its count includes its share of the bonds, so a formally empty shell has one too.", "Energies are from the Fermi level, and states are counted down to −12 eV, or −17 for Al 3p. A shell may have gaps between its marks, so its centre is a mean and needn't be a level. Weight in a distant band can pull a mark far out, and the centre too.", "Densities of states are of both spins, and are converged to about 5%, except beside narrow peaks and in dips. Those at the Fermi level are averaged over about 0.1 eV, so beside a steep edge they take in its tail.", "The rest of the states lies in shells that aren't named, such as most elements' outer s, or in no orbital, as between the atoms. Most metals' empty p shells aren't projected on, so their neighbours' counts and shares take in part of that weight.", "The empty d shell of Ca is projected on for the shares, and not for the counts.", "The d shell of Ca is wide enough to take in part of the neighbours' states, so its weight at the Fermi level can be too high."], "structure": {"cell": {"a": 3.97, "b": 7.242, "c": 9.694}, "sites": [["Ca", "2a", 0, 0, 0], ["Ni", "2b", 0, 0.5, 0.2444], ["Pd", "2b", 0, 0.5, 0.7621], ["Al", "2b", 0, 0.5, 0.0098], ["Al", "4d", 0, 0.1819, 0.6625], ["Al", "4d", 0, 0.1976, 0.3498]], "relaxed_in": "r²SCAN", "starting_structure": "a calculated one from the Open Quantum Materials Database"}, "values": {"filled_shells": {"Ni 3d": {"electrons_per_atom": 9.0, "centre_eV": -2.24, "lower_mark_eV": -3.3, "upper_mark_eV": -1.1}, "Pd 4d": {"electrons_per_atom": 9.4, "centre_eV": -4.31, "lower_mark_eV": -5.6, "upper_mark_eV": -2.6}, "Al 3p": {"electrons_per_atom": 2.3, "centre_eV": -3.35, "lower_mark_eV": -7.4, "upper_mark_eV": -0.6}}, "states_at_the_fermi_level_per_eV_per_atom": 0.31, "mean_states_per_eV_per_atom_in_ranges_from_the_fermi_level": {"−1.5 to 0 eV": 0.51, "−0.3 to 0 eV": 0.39, "0 to 0.3 eV": 0.26, "0 to 1.5 eV": 0.26}, "shares_at_the_fermi_level_percent": {"Al 3p": 54, "Ni 3d": 13, "Ca 3d": 10, "Pd 4d": 6, "the rest": 17}, "states_at_the_fermi_level_per_eV_per_atom_of_its_element": {"Ca 3d": 0.26, "Ni 3d": 0.31, "Pd 4d": 0.14, "Al 3p": 0.27}}, "ground_state": {"method": "r²SCAN", "program": "our DFT code", "energy_above_hull_meV_per_atom": 47, "magnetic_order": "none"}, "notes_on_the_results": {"notes": ["Within 1.5 eV of the Fermi level the density of states, per eV and atom and averaged over about 0.1 eV, is highest (0.64) at −1.45 eV. Within 1.5 eV of the Fermi level it is lowest (0.22) at the upper end of that range."]}, "run_times": {"this_property": ["Our DFT code, r²SCAN single point with density of states, 2 runs (8 atoms, 10×10×10 k-mesh, 19×19×19 k-mesh for the density of states): 58 to 60 s each on 16 vCPUs (AMD EPYC).", "Of these, the runs added for the analysis of the shells (methods run: r²SCAN) used 16 vCPU-minutes.", "Of these, the runs added for the analysis of the Fermi level (methods run: r²SCAN) used 15 vCPU-minutes.", "A calculation may also rest on runs that weren't added for it."]}}